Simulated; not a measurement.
{"series": "the step X–H → bare X + H on a nearby anion (X is the site's own atom), at the dangling bonds in a stack of nitrided SiO₂ on 4H-SiC(11-20)", "what_changes": "the site", "about": "These values are gathered from the members' own records, and the series may have further members that aren't given here. A pair of members is compared in the methods that have both. The methods disagree on it if two put it in opposite orders, each by more than any stated margin, and it's otherwise too close to tell if one is within that margin. Signs are counted likewise. A percentage is null where the mean size is within the margin. Agreement between methods doesn't show that they're right.", "quantities": [{"quantity": "the barrier from the start, in eV", "methods_and_checks": ["Plane-wave PAW DFT, with waves that fade out about a cutoff of 510 eV and end at 561, the one k-point (¼, ¼, ¼) and 0.01 eV of Gaussian smearing. A learned potential proposed each route, and r²SCAN and HSE06 each relaxed its ends and its elastic band, unless a member's note says otherwise. The other hybrids are single points on HSE06's path, and the other functionals on r²SCAN's. Each member has its own lowest route, so the partner atoms can differ, as well as what the series changes. A route has a start and an end. Each is this route's own local minimum, with the reactants or the products side by side, and their lowest form can lie well under it. Against 10 measured activation energies of H₂'s reaction with dangling bonds and of the H's loss, with zero-point terms, HSE06 was 0.35 eV off on average (16% of their size). That missed our marks, but beat predicting no change between like cases. The others' mean misses were: HISS 0.36 eV (17%), r²SCAN 0.39 eV (18%). At the Si and Ge of a channel, its barriers counted from H₂ in the gas were on average 0.33 eV too low (21%), and its energies to free an H atom 0.48 eV too high (18%). Some of the measured barriers count from H₂ dissolved in the oxide, which could move that first error by 0.1 eV (6%) either way. Those are all in Si, SiGe, SiC or SiO₂, and no other material's, passivant's or step's energy was checked."], "members": [{"member": "a dangling bond on Si, backed by two C and one N, at H162, 0.6 Å into the 4H-SiC from interface 1, 4H-SiC(11-20) under nitrided SiO₂", "note": "In r²SCAN another route's end, with the products placed otherwise, lies 0.16 eV under this one's, so the barrier from there is that much higher.", "HSE06": 2.89, "HISS": 3.18, "r²SCAN": 2.85, "RPBE": 2.65}, {"member": "a dangling bond on Si, backed by two C and one N, at H164, 0.6 Å into the 4H-SiC from interface 2, 4H-SiC(11-20) under nitrided SiO₂", "HSE06": 3.26, "HISS": 3.53, "r²SCAN": 3.23, "RPBE": 3.05}], "agreement": {"margin": 0.05, "all methods": {"on_each_member's_sign": {"agree": 2, "disagree": 0}, "on_each_pair's_order": {"agree": 1, "disagree": 0}}, "HISS against HSE06": {"on_each_member's_sign": {"agree": 2, "disagree": 0}, "on_each_pair's_order": {"agree": 1, "disagree": 0}, "mean_difference": 0.28, "mean_absolute_difference_as_percent_of_the_mean_size": 9.1, "mean_absolute_difference_in_changes_between_members_as_percent_of_their_mean_size": 5.4}, "r²SCAN against HSE06": {"on_each_member's_sign": {"agree": 2, "disagree": 0}, "on_each_pair's_order": {"agree": 1, "disagree": 0}, "mean_difference": -0.035, "mean_absolute_difference_as_percent_of_the_mean_size": 1.1, "mean_absolute_difference_in_changes_between_members_as_percent_of_their_mean_size": 2.7}, "RPBE against HSE06": {"on_each_member's_sign": {"agree": 2, "disagree": 0}, "on_each_pair's_order": {"agree": 1, "disagree": 0}, "mean_difference": -0.225, "mean_absolute_difference_as_percent_of_the_mean_size": 7.3, "mean_absolute_difference_in_changes_between_members_as_percent_of_their_mean_size": 8.1}}}, {"quantity": "the reverse barrier, in eV", "methods_and_checks": ["Plane-wave PAW DFT, with waves that fade out about a cutoff of 510 eV and end at 561, the one k-point (¼, ¼, ¼) and 0.01 eV of Gaussian smearing. A learned potential proposed each route, and r²SCAN and HSE06 each relaxed its ends and its elastic band, unless a member's note says otherwise. The other hybrids are single points on HSE06's path, and the other functionals on r²SCAN's. Each member has its own lowest route, so the partner atoms can differ, as well as what the series changes. A route has a start and an end. Each is this route's own local minimum, with the reactants or the products side by side, and their lowest form can lie well under it. Against 10 measured activation energies of H₂'s reaction with dangling bonds and of the H's loss, with zero-point terms, HSE06 was 0.35 eV off on average (16% of their size). That missed our marks, but beat predicting no change between like cases. The others' mean misses were: HISS 0.36 eV (17%), r²SCAN 0.39 eV (18%). At the Si and Ge of a channel, its barriers counted from H₂ in the gas were on average 0.33 eV too low (21%), and its energies to free an H atom 0.48 eV too high (18%). Some of the measured barriers count from H₂ dissolved in the oxide, which could move that first error by 0.1 eV (6%) either way. Those are all in Si, SiGe, SiC or SiO₂, and no other material's, passivant's or step's energy was checked."], "members": [{"member": "a dangling bond on Si, backed by two C and one N, at H162, 0.6 Å into the 4H-SiC from interface 1, 4H-SiC(11-20) under nitrided SiO₂", "note": "In r²SCAN another route's end, with the products placed otherwise, lies 0.16 eV under this one's, so the barrier from there is that much higher.", "HSE06": 0.75, "HISS": 0.88, "r²SCAN": 0.66, "RPBE": 0.6}, {"member": "a dangling bond on Si, backed by two C and one N, at H164, 0.6 Å into the 4H-SiC from interface 2, 4H-SiC(11-20) under nitrided SiO₂", "HSE06": 1.5, "HISS": 1.61, "r²SCAN": 1.39, "RPBE": 1.4}], "agreement": {"margin": 0.05, "all methods": {"on_each_member's_sign": {"agree": 2, "disagree": 0}, "on_each_pair's_order": {"agree": 1, "disagree": 0}}, "HISS against HSE06": {"on_each_member's_sign": {"agree": 2, "disagree": 0}, "on_each_pair's_order": {"agree": 1, "disagree": 0}, "mean_difference": 0.12, "mean_absolute_difference_as_percent_of_the_mean_size": 10.7, "mean_absolute_difference_in_changes_between_members_as_percent_of_their_mean_size": 2.7}, "r²SCAN against HSE06": {"on_each_member's_sign": {"agree": 2, "disagree": 0}, "on_each_pair's_order": {"agree": 1, "disagree": 0}, "mean_difference": -0.1, "mean_absolute_difference_as_percent_of_the_mean_size": 8.9, "mean_absolute_difference_in_changes_between_members_as_percent_of_their_mean_size": 2.7}, "RPBE against HSE06": {"on_each_member's_sign": {"agree": 2, "disagree": 0}, "on_each_pair's_order": {"agree": 1, "disagree": 0}, "mean_difference": -0.125, "mean_absolute_difference_as_percent_of_the_mean_size": 11.1, "mean_absolute_difference_in_changes_between_members_as_percent_of_their_mean_size": 6.7}}}, {"quantity": "the reaction energy, in eV", "methods_and_checks": ["Plane-wave PAW DFT, with waves that fade out about a cutoff of 510 eV and end at 561, the one k-point (¼, ¼, ¼) and 0.01 eV of Gaussian smearing. A learned potential proposed each route, and r²SCAN and HSE06 each relaxed its ends and its elastic band, unless a member's note says otherwise. The other hybrids are single points on HSE06's path, and the other functionals on r²SCAN's. Each member has its own lowest route, so the partner atoms can differ, as well as what the series changes. A route has a start and an end. Each is this route's own local minimum, with the reactants or the products side by side, and their lowest form can lie well under it. Against 10 measured activation energies of H₂'s reaction with dangling bonds and of the H's loss, with zero-point terms, HSE06 was 0.35 eV off on average (16% of their size). That missed our marks, but beat predicting no change between like cases. The others' mean misses were: HISS 0.36 eV (17%), r²SCAN 0.39 eV (18%). At the Si and Ge of a channel, its barriers counted from H₂ in the gas were on average 0.33 eV too low (21%), and its energies to free an H atom 0.48 eV too high (18%). Some of the measured barriers count from H₂ dissolved in the oxide, which could move that first error by 0.1 eV (6%) either way. Those are all in Si, SiGe, SiC or SiO₂, and no other material's, passivant's or step's energy was checked."], "members": [{"member": "a dangling bond on Si, backed by two C and one N, at H162, 0.6 Å into the 4H-SiC from interface 1, 4H-SiC(11-20) under nitrided SiO₂", "note": "In r²SCAN another route's end, with the products placed otherwise, lies 0.16 eV under this one's, so the barrier from there is that much higher.", "HSE06": 2.13, "HISS": 2.3, "r²SCAN": 2.19, "RPBE": 2.05}, {"member": "a dangling bond on Si, backed by two C and one N, at H164, 0.6 Å into the 4H-SiC from interface 2, 4H-SiC(11-20) under nitrided SiO₂", "HSE06": 1.77, "HISS": 1.92, "r²SCAN": 1.83, "RPBE": 1.65}], "agreement": {"margin": 0.05, "all methods": {"on_each_member's_sign": {"agree": 2, "disagree": 0}, "on_each_pair's_order": {"agree": 1, "disagree": 0}}, "HISS against HSE06": {"on_each_member's_sign": {"agree": 2, "disagree": 0}, "on_each_pair's_order": {"agree": 1, "disagree": 0}, "mean_difference": 0.16, "mean_absolute_difference_as_percent_of_the_mean_size": 8.2, "mean_absolute_difference_in_changes_between_members_as_percent_of_their_mean_size": 5.6}, "r²SCAN against HSE06": {"on_each_member's_sign": {"agree": 2, "disagree": 0}, "on_each_pair's_order": {"agree": 1, "disagree": 0}, "mean_difference": 0.06, "mean_absolute_difference_as_percent_of_the_mean_size": 3.1, "mean_absolute_difference_in_changes_between_members_as_percent_of_their_mean_size": 0.0}, "RPBE against HSE06": {"on_each_member's_sign": {"agree": 2, "disagree": 0}, "on_each_pair's_order": {"agree": 1, "disagree": 0}, "mean_difference": -0.1, "mean_absolute_difference_as_percent_of_the_mean_size": 5.1, "mean_absolute_difference_in_changes_between_members_as_percent_of_their_mean_size": 11.1}}}, {"quantity": "the top's height over the separated reactants, with the site neutral, any molecule in the gas and any carrier at the band edge of 4H-SiC, in eV", "methods_and_checks": ["Plane-wave PAW DFT, with waves that fade out about a cutoff of 510 eV and end at 561, the one k-point (¼, ¼, ¼) and 0.01 eV of Gaussian smearing. A learned potential proposed each route, and r²SCAN and HSE06 each relaxed its ends and its elastic band, unless a member's note says otherwise. The other hybrids are single points on HSE06's path, and the other functionals on r²SCAN's. Each member has its own lowest route, so the partner atoms can differ, as well as what the series changes. A route has a start and an end. Each is this route's own local minimum, with the reactants or the products side by side, and their lowest form can lie well under it. Against 10 measured activation energies of H₂'s reaction with dangling bonds and of the H's loss, with zero-point terms, HSE06 was 0.35 eV off on average (16% of their size). That missed our marks, but beat predicting no change between like cases. The others' mean misses were: HISS 0.36 eV (17%), r²SCAN 0.39 eV (18%). At the Si and Ge of a channel, its barriers counted from H₂ in the gas were on average 0.33 eV too low (21%), and its energies to free an H atom 0.48 eV too high (18%). Some of the measured barriers count from H₂ dissolved in the oxide, which could move that first error by 0.1 eV (6%) either way. Those are all in Si, SiGe, SiC or SiO₂, and no other material's, passivant's or step's energy was checked."], "members": [{"member": "a dangling bond on Si, backed by two C and one N, at H162, 0.6 Å into the 4H-SiC from interface 1, 4H-SiC(11-20) under nitrided SiO₂", "note": "In r²SCAN another route's end, with the products placed otherwise, lies 0.16 eV under this one's, so the barrier from there is that much higher.", "HSE06": 2.89, "HISS": 3.18, "r²SCAN": 2.85, "RPBE": 2.65}, {"member": "a dangling bond on Si, backed by two C and one N, at H164, 0.6 Å into the 4H-SiC from interface 2, 4H-SiC(11-20) under nitrided SiO₂", "HSE06": 3.26, "HISS": 3.52, "r²SCAN": 3.23, "RPBE": 3.05}], "agreement": {"margin": 0.05, "all methods": {"on_each_member's_sign": {"agree": 2, "disagree": 0}, "on_each_pair's_order": {"agree": 1, "disagree": 0}}, "HISS against HSE06": {"on_each_member's_sign": {"agree": 2, "disagree": 0}, "on_each_pair's_order": {"agree": 1, "disagree": 0}, "mean_difference": 0.275, "mean_absolute_difference_as_percent_of_the_mean_size": 8.9, "mean_absolute_difference_in_changes_between_members_as_percent_of_their_mean_size": 8.1}, "r²SCAN against HSE06": {"on_each_member's_sign": {"agree": 2, "disagree": 0}, "on_each_pair's_order": {"agree": 1, "disagree": 0}, "mean_difference": -0.035, "mean_absolute_difference_as_percent_of_the_mean_size": 1.1, "mean_absolute_difference_in_changes_between_members_as_percent_of_their_mean_size": 2.7}, "RPBE against HSE06": {"on_each_member's_sign": {"agree": 2, "disagree": 0}, "on_each_pair's_order": {"agree": 1, "disagree": 0}, "mean_difference": -0.225, "mean_absolute_difference_as_percent_of_the_mean_size": 7.3, "mean_absolute_difference_in_changes_between_members_as_percent_of_their_mean_size": 8.1}}}]}